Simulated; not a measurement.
{"formula": "C17H13CuN3O6", "space_group": "C2", "property": "electric field gradients and quadrupole couplings", "method": {"name": "r²SCAN+rVV10", "program": "dft", "known_error": "In our tests on 74 crystals, none a known magnet or with a U, 83 quadrupole couplings lay typically 10% from the measured ones, but small ones can be far off, and in four salts with nearly degenerate d orbitals Fe's Mössbauer splittings were mostly 1.6 to 3 times too large."}, "notes": ["The gradients are for atoms at rest. Vzz is the tensor's principal value of largest size. A coupling is the size of eQVzz/h, for the isotope's tabulated quadrupole moment Q (Stone, IAEA, INDC(NDS)-0833, 2021). A site's number counts its element's sites in the structure's order.", "The gradients are those of the magnetic state, whose order, uneven filling of the orbitals or slight distortion can give a site a gradient or an asymmetry that the structure's symmetry forbids. Where it makes a site's atoms differ, the largest is given. An NQR line leaves out the hyperfine field of that order, which would split it.", "Our tests had no ²H, and no ¹⁴N in a molecule. Where water or a CH₃, NH₃ or NH₄ group turns, a measured coupling is an average, and can be far smaller.", "The remaining notes are on the crystal's structure and ground state.", "r²SCAN binds monovalent Cu in oxides too weakly against divalent Cu and the metal, by about 0.1 eV for each Cu atom in our test against measurement. So it makes Cu₂O unstable against CuO and Cu, though the real one is stable.", "Without a U, the gap in r²SCAN+rVV10 of a compound with moments on an open d shell can be several times too narrow.", "r²SCAN+rVV10 can choose the wrong magnetic order, or give one to a crystal that really has none."], "caution": "Some of these results are doubtful; see the notes after them.", "structure": {"cell": {"a": 9.994, "b": 11.02, "c": 13.991, "beta": 102.05}, "sites": [["N", "2a", 0, 0, 0], ["N", "2a", 0, 0.361, 0], ["N", "2b", 0, 0.2621, 0.5], ["N", "2b", 0, 0.6239, 0.5], ["N", "4c", 0.0776, 0.0389, 0.8192], ["H", "4c", 0.0451, 0.3694, 0.8626], ["H", "4c", 0.0509, 0.5938, 0.8576], ["H", "4c", 0.1222, 0.3933, 0.3227], ["H", "4c", 0.0217, 0.5008, 0.3215], ["H", "4c", 0.1238, 0.7514, 0.7567], ["H", "4c", 0.1223, 0.7766, 0.3269], ["H", "4c", 0.134, 0.2521, 0.6334], ["H", "4c", 0.1511, 0.0286, 0.6343], ["H", "4c", 0.2008, 0.9925, 0.0737], ["H", "4c", 0.2107, 0.6331, 0.5387], ["H", "4c", 0.2085, 0.7652, 0.0796], ["H", "4c", 0.2191, 0.8574, 0.5449], ["H", "4c", 0.2471, 0.927, 0.8483], ["Cu", "2a", 0, 0.1798, 0], ["Cu", "2b", 0, 0.4438, 0.5], ["C", "2a", 0, 0.6134, 0], ["C", "2a", 0, 0.7479, 0], ["C", "2b", 0, 0.0089, 0.5], ["C", "2b", 0, 0.8758, 0.5], ["C", "4c", 0.0254, 0.4229, 0.9233], ["C", "4c", 0.027, 0.5486, 0.9207], ["C", "4c", 0.07, 0.8358, 0.7609], ["C", "4c", 0.0565, 0.0537, 0.2235], ["C", "4c", 0.0661, 0.8503, 0.2856], ["C", "4c", 0.0761, 0.1993, 0.574], ["C", "4c", 0.0825, 0.0741, 0.5752], ["C", "4c", 0.1127, 0.9381, 0.0415], ["C", "4c", 0.1178, 0.686, 0.5229], ["C", "4c", 0.1165, 0.8125, 0.044], ["C", "4c", 0.1219, 0.8112, 0.5261], ["C", "4c", 0.1407, 0.931, 0.8117], ["C", "4c", 0.1173, 0.1755, 0.208], ["C", "4c", 0.1296, 0.961, 0.2781], ["C", "4c", 0.2214, 0.4806, 0.6771], ["O", "4c", 0.1105, 0.4691, 0.356], ["O", "4c", 0.1433, 0.1274, 0.8701], ["O", "4c", 0.1386, 0.1984, 0.1231], ["O", "4c", 0.1494, 0.5339, 0.7265], ["O", "4c", 0.1452, 0.2429, 0.2799], ["O", "4c", 0.1831, 0.4379, 0.5912]], "relaxed_in": "r²SCAN+rVV10", "starting_structure": "a measured one from the Crystallography Open Database"}, "values": {"sites": {"N1": {"Vzz_1e21_V_per_m2": -5.43, "asymmetry": 0.06, "isotope": "14N", "quadrupole_coupling_size_MHz": 2.69, "highest_NQR_line_MHz": 2.06}, "N2": {"Vzz_1e21_V_per_m2": -5.75, "asymmetry": 0.14, "isotope": "14N", "quadrupole_coupling_size_MHz": 2.84, "highest_NQR_line_MHz": 2.23}, "N3": {"Vzz_1e21_V_per_m2": -5.61, "asymmetry": 0.12, "isotope": "14N", "quadrupole_coupling_size_MHz": 2.77, "highest_NQR_line_MHz": 2.16}, "N4": {"Vzz_1e21_V_per_m2": -5.59, "asymmetry": 0.14, "isotope": "14N", "quadrupole_coupling_size_MHz": 2.76, "highest_NQR_line_MHz": 2.17}, "N5": {"Vzz_1e21_V_per_m2": 3.55, "asymmetry": 0.35, "isotope": "14N", "quadrupole_coupling_size_MHz": 1.75, "highest_NQR_line_MHz": 1.47}, "H1": {"Vzz_1e21_V_per_m2": 2.77, "asymmetry": 0.07, "isotope": "2H", "quadrupole_coupling_size_MHz": 0.192, "highest_NQR_line_MHz": 0.147}, "H2": {"Vzz_1e21_V_per_m2": 2.83, "asymmetry": 0.06, "isotope": "2H", "quadrupole_coupling_size_MHz": 0.195, "highest_NQR_line_MHz": 0.149}, "H3": {"Vzz_1e21_V_per_m2": 3.66, "asymmetry": 0.12, "isotope": "2H", "quadrupole_coupling_size_MHz": 0.253, "highest_NQR_line_MHz": 0.198}, "H4": {"Vzz_1e21_V_per_m2": 3.34, "asymmetry": 0.11, "isotope": "2H", "quadrupole_coupling_size_MHz": 0.231, "highest_NQR_line_MHz": 0.18}, "H5": {"Vzz_1e21_V_per_m2": 2.79, "asymmetry": 0.05, "isotope": "2H", "quadrupole_coupling_size_MHz": 0.193, "highest_NQR_line_MHz": 0.147}, "H6": {"Vzz_1e21_V_per_m2": 2.87, "asymmetry": 0.06, "isotope": "2H", "quadrupole_coupling_size_MHz": 0.199, "highest_NQR_line_MHz": 0.152}, "H7": {"Vzz_1e21_V_per_m2": 2.9, "asymmetry": 0.07, "isotope": "2H", "quadrupole_coupling_size_MHz": 0.2, "highest_NQR_line_MHz": 0.154}, "H8": {"Vzz_1e21_V_per_m2": 2.82, "asymmetry": 0.08, "isotope": "2H", "quadrupole_coupling_size_MHz": 0.195, "highest_NQR_line_MHz": 0.15}, "H9": {"Vzz_1e21_V_per_m2": 2.77, "asymmetry": 0.07, "isotope": "2H", "quadrupole_coupling_size_MHz": 0.191, "highest_NQR_line_MHz": 0.147}, "H10": {"Vzz_1e21_V_per_m2": 2.84, "asymmetry": 0.06, "isotope": "2H", "quadrupole_coupling_size_MHz": 0.196, "highest_NQR_line_MHz": 0.15}, "H11": {"Vzz_1e21_V_per_m2": 2.74, "asymmetry": 0.07, "isotope": "2H", "quadrupole_coupling_size_MHz": 0.189, "highest_NQR_line_MHz": 0.145}, "H12": {"Vzz_1e21_V_per_m2": 2.81, "asymmetry": 0.07, "isotope": "2H", "quadrupole_coupling_size_MHz": 0.194, "highest_NQR_line_MHz": 0.149}, "H13": {"Vzz_1e21_V_per_m2": 2.87, "asymmetry": 0.07, "isotope": "2H", "quadrupole_coupling_size_MHz": 0.199, "highest_NQR_line_MHz": 0.152}, "Cu1": {"Vzz_1e21_V_per_m2": -10.1, "asymmetry": 0.06, "Vzz_axis": "at 88° to its shortest bond (to O)", "isotope": "63Cu", "quadrupole_coupling_size_MHz": 53.6, "highest_NQR_line_MHz": 26.8}, "Cu2": {"Vzz_1e21_V_per_m2": -13.6, "asymmetry": 0.02, "Vzz_axis": "at 90° to its shortest bond (to N)", "isotope": "63Cu", "quadrupole_coupling_size_MHz": 72.4, "highest_NQR_line_MHz": 36.2}, "C1": {"Vzz_1e21_V_per_m2": 3.5, "asymmetry": 0.31}, "C2": {"Vzz_1e21_V_per_m2": 3.39, "asymmetry": 0.35}, "C3": {"Vzz_1e21_V_per_m2": 3.55, "asymmetry": 0.27}, "C4": {"Vzz_1e21_V_per_m2": 3.35, "asymmetry": 0.34}, "C5": {"Vzz_1e21_V_per_m2": 2.96, "asymmetry": 0.9}, "C6": {"Vzz_1e21_V_per_m2": 2.98, "asymmetry": 0.16}, "C7": {"Vzz_1e21_V_per_m2": 3.32, "asymmetry": 0.23}, "C8": {"Vzz_1e21_V_per_m2": -2.39, "asymmetry": 0.08}, "C9": {"Vzz_1e21_V_per_m2": 3.04, "asymmetry": 0.1}, "C10": {"Vzz_1e21_V_per_m2": 3.04, "asymmetry": 0.92}, "C11": {"Vzz_1e21_V_per_m2": 3.01, "asymmetry": 0.11}, "C12": {"Vzz_1e21_V_per_m2": 3.06, "asymmetry": 0.93}, "C13": {"Vzz_1e21_V_per_m2": 3.05, "asymmetry": 0.95}, "C14": {"Vzz_1e21_V_per_m2": 2.98, "asymmetry": 0.21}, "C15": {"Vzz_1e21_V_per_m2": 3.14, "asymmetry": 0.17}, "C16": {"Vzz_1e21_V_per_m2": -2.97, "asymmetry": 0.13}, "C17": {"Vzz_1e21_V_per_m2": 3.36, "asymmetry": 0.25}, "C18": {"Vzz_1e21_V_per_m2": 2.36, "asymmetry": 0.36}, "C19": {"Vzz_1e21_V_per_m2": 3.38, "asymmetry": 0.29}, "O1": {"Vzz_1e21_V_per_m2": -12.2, "asymmetry": 0.92, "isotope": "17O", "quadrupole_coupling_size_MHz": 7.57, "highest_NQR_line_MHz": 2.03}, "O2": {"Vzz_1e21_V_per_m2": 25.9, "asymmetry": 0.46, "isotope": "17O", "quadrupole_coupling_size_MHz": 16.0, "highest_NQR_line_MHz": 4.63}, "O3": {"Vzz_1e21_V_per_m2": -12.2, "asymmetry": 0.78, "isotope": "17O", "quadrupole_coupling_size_MHz": 7.53, "highest_NQR_line_MHz": 2.06}, "O4": {"Vzz_1e21_V_per_m2": -13.1, "asymmetry": 0.39, "isotope": "17O", "quadrupole_coupling_size_MHz": 8.11, "highest_NQR_line_MHz": 2.37}, "O5": {"Vzz_1e21_V_per_m2": -13.9, "asymmetry": 0.25, "isotope": "17O", "quadrupole_coupling_size_MHz": 8.57, "highest_NQR_line_MHz": 2.54}, "O6": {"Vzz_1e21_V_per_m2": 10.7, "asymmetry": 0.92, "isotope": "17O", "quadrupole_coupling_size_MHz": 6.62, "highest_NQR_line_MHz": 1.77}}}, "ground_state": {"method": "r²SCAN+rVV10", "program": "dft", "energy_above_hull_meV_per_atom": 274, "magnetic_order": "ferromagnetic", "kind_of_order_is_decided_in_this_method": false}, "notes_on_the_results": {"notes": ["By Löwdin's projections, Cu1's d orbitals hold 9.30 electrons, and dxy + dx²−y² − (dxz + dyz)/2 − dz² is −0.59, with z along the axis of Vzz; Cu2's d orbitals hold 9.30 electrons, and dxy + dx²−y² − (dxz + dyz)/2 − dz² is −0.60, with z along the axis of Vzz. These counts move charge from anions to cations, so they compare only between sites with like neighbours, and to about 0.03 electron. A positive imbalance makes Vzz more positive, but uneven p orbitals, which aren't counted, often outweigh it.", "Where the asymmetry is near 1, Vzz's sign and axis say little.", "The remaining notes are on the crystal's structure and ground state.", "Its volume ends 6% smaller than in the measured structure from which it began. The calculation leaves out thermal and zero-point expansion.", "The magnetic order is undecided, since the lowest states are too close to rank with confidence. The spins lie 7.4 Å or more apart and hardly couple, so they would be paramagnetic at all but the lowest temperatures."]}, "run_times": {"this_property": ["r²SCAN+rVV10 single point with electric field gradients (80 atoms, 60 k-points, spin-polarised): 2.4 min on 16 vCPUs (AMD EPYC).", "r²SCAN+rVV10 single point (80 atoms, 60 k-points, spin-polarised): 2.8 min on 16 vCPUs (AMD EPYC).", "Together these used 83 vCPU-minutes."]}}